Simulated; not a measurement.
{"formula": "K2ZnGeF6", "space_group": "R-3", "property": "band gap", "method": {"name": "HSE06, without phonons or spin–orbit coupling, but for the values that name the coupling", "program": "dft"}, "notes": ["Coordinates of k are in the reciprocal axes of the conventional cell."], "values": {"band_gap_eV": 4.85, "gap_type": "indirect", "valence_top_at": "zone-boundary point k = (0, 0.5, 1)", "conduction_bottom_at": "zone-boundary point k = (0, 0, 1.5)", "least_direct_gap_eV": 5.52, "least_direct_gap_at": "zone-boundary point k = (0, 0, 1.5)", "band_gap_with_spin_orbit_eV": 4.84}, "structure": {"cell": {"a": 5.976, "c": 14.422}, "sites": [["K", "6c", 0, 0, 0.249], ["Zn", "3a", 0, 0, 0], ["Ge", "3b", 0, 0, 0.5], ["F", "18f", 0.0158, 0.465, 0.7471]], "relaxed_in": "r²SCAN", "starting_structure": "a calculated one from the Alexandria database"}, "ground_state": {"method": "r²SCAN", "program": "dft", "energy_above_hull_meV_per_atom": 151, "band_gap_eV": 3.84, "magnetic_order": "none"}, "notes_on_the_results": {"notes": ["The gap with spin–orbit coupling is HSE06's, less the 0.01 eV that the coupling takes from the gap in r²SCAN on this structure."], "on_the_method": {"known_error": "In our tests on ten ionic halides to which it gave 4 to 6 eV, HSE06 was 1.1 to 2.6 eV narrower than the measured band gap."}}, "run_times": {"this_property": ["HSE06 single point with band energies (10 atoms, 50 k-points, bands at 4 k-points): 14 s on 16 vCPUs (Intel Xeon).", "r²SCAN+SOC single point with band energies (10 atoms, 4×4×4 k-mesh, with a search for the band edges over many further k-points): 9 s on 16 vCPUs (Intel Xeon).", "Together these used 6.1 vCPU-minutes.", "Of these, the runs added for a study of the band edges with spin–orbit coupling (methods run: r²SCAN+SOC) used 2.4 vCPU-minutes.", "A calculation may also rest on runs that weren't added for it."]}}